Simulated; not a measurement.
{"formula": "AgZrVO5", "space_group": "C2/c", "property": "relaxed structure and formation energy", "method": {"name": "r²SCAN", "program": "dft", "known_error": "On oxides and halides in our tests, it missed measured formation enthalpies by 0.07 eV per atom and volumes by 1% on average. Its competing phases and elements may have used any of our builds. Put on one zero, their energies agreed within 0.13 meV per atom in nine of ten, but about one magnetic run in fifty ended in another state."}, "notes": ["A learned potential took the relaxation's first steps, and DFT finished it. No distortion of lower symmetry was looked for, except any that an order of spins or orbitals brings, so the crystal may be unstable against one.", "The hull is built from a list of measured and predicted phases of these elements, in the same method. Most of those were relaxed by a learned potential and then loosely by DFT, which in a few left the potential's cell as it was.", "In our tests the cohesive energies of 22 transition metals missed by 0.4 eV per atom on average, and a compound carries its elements' errors in proportion.", "A label such as O1 counts that element's sites, in the structure's order.", "The formation energy is relative to fcc Ag, ω-Zr (lower in r²SCAN than its usual form), bcc V and O₂ molecules.", "Our list of phases has no other structure of this formula, so none was compared.", "r²SCAN puts Cu's and Ag's filled d levels too high, so such a compound's gap is typically 0.8 to 1.5 eV too narrow, and can close."], "structure": {"cell": {"a": 7.407, "b": 8.914, "c": 7.714, "beta": 114.99}, "sites": [["Ag", "4e", 0, 0.3217, 0.25], ["Zr", "4a", 0, 0, 0], ["V", "4e", 0, 0.6652, 0.25], ["O", "4e", 0, 0.0725, 0.25], ["O", "8f", 0.0757, 0.2216, 0.6152], ["O", "8f", 0.1931, 0.4466, 0.8966]], "relaxed_in": "r²SCAN", "before_relaxation": {"source": "a calculated one from the Alexandria database", "space_group": "C2/c", "cell": {"a": 7.884, "b": 8.907, "c": 7.944, "beta": 116.95}, "sites": [["Ag", "4e", 0, 0.3134, 0.25], ["Zr", "4a", 0, 0, 0], ["V", "4e", 0, 0.654, 0.25], ["O", "4e", 0, 0.0642, 0.25], ["O", "8f", 0.0415, 0.2302, 0.5965], ["O", "8f", 0.1989, 0.4604, 0.8761]]}}, "values": {"formation_energy_eV_per_atom": -2.525, "energy_above_hull_meV_per_atom": 37, "cohesive_energy_eV_per_atom": 5.95, "band_gap_eV": 2.27, "gap_is_direct": false, "least_direct_gap_eV": 2.38, "density_g_per_cm3": 4.75, "volume_Å3_per_atom": 14.43, "magnetic_order": "none", "dimensions_of_bonding": 3, "is_polar": false, "nearest_neighbours_Å": {"V–O": 1.7, "Zr–O": 2.03, "Ag–O": 2.22}, "neighbours": {"Ag": "7 O (1 at 2.22 and 6 at 2.49 to 2.89 Å)", "Zr": "6 O (2 at 2.03, 2 at 2.12 and 2 at 2.14 Å) [ZrO₆ octahedron]", "V": "4 O (2 at 1.70 and 2 at 1.72 Å) [VO₄ tetrahedron]", "O1": "2 Zr at 2.03 Å and 1 Ag at 2.22 Å", "O2": "1 V at 1.70 Å, 1 Zr at 2.14 Å (V–O–Zr 135°) and 2 Ag at 2.78 and 2.89 Å", "O3": "1 V at 1.72 Å, 1 Zr at 2.12 Å (V–O–Zr 147°) and 1 Ag at 2.49 Å"}, "shortest_distances_of_other_pairs_Å": {"Ag–V": 3.06, "Ag–Zr": 3.46, "Zr–V": 3.55, "Zr–Zr": 3.86}, "lowest_mixture_of_other_formulas": [{"formula": "AgVO3", "space_group": "Cm", "share_of_atoms": 0.625, "formation_energy_eV_per_atom": -1.854, "structure_is_from": "the Materials Project"}, {"formula": "ZrO2", "space_group": "P2_1/c", "share_of_atoms": 0.375, "formation_energy_eV_per_atom": -3.742, "structure_is_from": "the Materials Project"}], "energy_above_that_mixture_meV_per_atom": 37}, "notes_on_the_results": {"notes": ["Through its 7 O, Ag shares edges with 2 Ag, 4 Zr and 1 V, and corners with 4 V. Through its 6 O, Zr shares edges with 4 Ag, and corners with 2 Zr (Zr–O–Zr 143°) and 4 V. Through its 4 O, V shares an edge with 1 Ag, and corners with 4 Ag and 4 Zr.", "No moments survive from a start with parallel spins.", "The band gap is indirect, from the zone-boundary point k = (0.5, 0.5, −0.5) to the zone-boundary point k = (0, 1, 0). The least direct gap lies at Γ. Here k is in the reciprocal axes of the conventional cell."]}, "run_times": {"relaxation_and_ground_state": ["The learned potential PET-OMat, first guess at the structure, which DFT may not use (16 atoms): 9 s on 4 vCPUs (AMD EPYC).", "r²SCAN single point (16 atoms, 36 k-points, spin-polarised): 16 s on 4 vCPUs (AMD EPYC).", "r²SCAN single point (16 atoms, 175 k-points): 10 s on 16 vCPUs (AMD EPYC).", "r²SCAN relaxation (16 atoms, 36 k-points, 8 steps): 11 s on 16 vCPUs (AMD EPYC).", "r²SCAN single point with band energies (16 atoms, 45 k-points, bands at 108 k-points): 9 s on 16 vCPUs (AMD EPYC).", "r²SCAN single point with band energies, 2 runs (16 atoms, 45 k-points): 15 s (bands at 43 k-points) and 15 s (bands at 10 k-points) on 4 vCPUs (AMD EPYC).", "Together these used 12 vCPU-minutes."]}}